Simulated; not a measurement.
{"formula": "Ba2SnBi2", "space_group": "Immm", "property": "relaxed structure and formation energy", "method": {"name": "r²SCAN+rVV10", "program": "dft"}, "notes": ["A learned potential took the relaxation's first steps, and DFT finished it. No distortion of lower symmetry was looked for, except any that an order of spins or orbitals brings, so the crystal may be unstable against one.", "The values with spin–orbit coupling rest on a further run, with no atom moved. All the others leave it out.", "The hull is built from a list of measured and predicted phases of these elements, in the same method. Most of those were relaxed by a learned potential and then loosely by DFT, which in a few left the potential's cell as it was.", "Without spin–orbit coupling, which lowers free atoms of Tl, Pb, Bi and Po, the cohesive energy is too high.", "The states at the Fermi level are averaged over about 0.1 eV.", "The formation energy is relative to bcc Ba, grey Sn and rhombohedral Bi.", "Our list of phases has no other structure of this formula, so none was compared."], "values": {"formation_energy_eV_per_atom": -0.873, "energy_above_hull_meV_per_atom": 42, "cohesive_energy_eV_per_atom": 3.48, "band_gap_eV": 0.0, "states_at_fermi_level_per_eV_per_atom": 0.45, "unenhanced_sommerfeld_coefficient_mJ_per_K2_per_mol_of_atoms": 1.07, "density_g_per_cm3": 7.16, "volume_Å3_per_atom": 37.63, "magnetic_order": "none", "formation_energy_with_spin_orbit_eV_per_atom": -0.874, "band_gap_with_spin_orbit_eV": 0.0, "states_at_fermi_level_with_spin_orbit_per_eV_per_atom": 0.52, "dimensions_of_bonding": 3, "is_polar": false, "nearest_neighbours_Å": {"Bi–Bi": 3.15, "Sn–Bi": 3.26, "Ba–Bi": 3.63}, "neighbours": {"Ba": "6 Bi (2 at 3.63 and 4 at 3.67 Å), 4 Sn (2 at 3.79 and 2 at 4.38 Å) and 5 Ba (1 at 4.50 and 4 at 4.52 Å)", "Sn": "4 Bi at 3.26 Å and 8 Ba (4 at 3.79 and 4 at 4.38 Å)", "Bi": "1 Bi at 3.15 Å, 2 Sn at 3.26 Å and 6 Ba (2 at 3.63 and 4 at 3.67 Å)"}, "lowest_mixture_of_other_formulas": [{"formula": "Ba2Bi3", "space_group": "Immm", "share_of_atoms": 0.538, "formation_energy_eV_per_atom": -0.952, "structure_is_from": "the Materials Project"}, {"formula": "BaSn2", "space_group": "P-3m1", "share_of_atoms": 0.3, "formation_energy_eV_per_atom": -0.726, "structure_is_from": "the Materials Project"}, {"formula": "Ba11Bi10", "space_group": "Immm", "share_of_atoms": 0.162, "formation_energy_eV_per_atom": -1.142, "structure_is_by_analogy": true}], "energy_above_that_mixture_meV_per_atom": 42}, "structure": {"cell": {"a": 4.859, "b": 7.508, "c": 10.314}, "sites": [["Ba", "4i", 0, 0, 0.2817], ["Sn", "2b", 0, 0.5, 0.5], ["Bi", "4g", 0, 0.2899, 0]], "relaxed_in": "r²SCAN+rVV10", "before_relaxation": {"source": "a calculated one, made by putting other elements into a structure from the Materials Project or the Crystallography Open Database and relaxing it with the learned potential PET-OMat", "space_group": "Immm", "cell": {"a": 4.933, "b": 7.586, "c": 10.472}, "sites": [["Ba", "4i", 0, 0, 0.2804], ["Sn", "2b", 0, 0.5, 0.5], ["Bi", "4g", 0, 0.2899, 0]]}}, "notes_on_the_results": {"notes": ["The relaxed crystal is itself among the listed phases, one from Alexandria.", "No lower state came from starting with parallel or opposed spins."], "on_the_method": {"known_error": "On compounds with a large volume per atom in our tests, it missed measured formation enthalpies by 0.06 eV per atom and volumes by 1.7% on average. Its competing phases and elements may have used any of our builds. Put on one zero, their energies agreed within 0.13 meV per atom in nine of ten, but about one magnetic run in fifty ended in another state."}}, "run_times": {"relaxation_and_ground_state": ["r²SCAN+rVV10 single point, 10 runs: from 7 s (5 atoms, 192 k-points, light settings) to 86 s (10 atoms, 96 k-points, spin-polarised, light settings) on 4 vCPUs, summing to 3.5 min.", "r²SCAN+rVV10 relaxation, 2 runs (5 atoms, 6 steps): 19 s (192 k-points) and 49 s (540 k-points) on 4 vCPUs (Intel Xeon 6975P-C).", "r²SCAN+rVV10 single point with band energies (5 atoms, 256 k-points, bands at 228 k-points): 17 s on 4 vCPUs (Intel Xeon Platinum 8488C).", "r²SCAN+rVV10 single point with density of states (5 atoms, 128 k-points, 1,024-point k-mesh for the density of states): 26 s on 4 vCPUs (Intel Xeon Platinum 8375C).", "r²SCAN+rVV10+SOC single point with density of states (5 atoms, 128 k-points, 1,024-point k-mesh for the density of states): 4 s on one H100 GPU.", "Together these used 22 vCPU-minutes and 4 s of an H100."]}}